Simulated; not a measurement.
{"formula": "In3Se", "space_group": "Imm2", "property": "relaxed structure and formation energy", "method": {"name": "r²SCAN+rVV10", "program": "dft"}, "notes": ["A learned potential took the relaxation's first steps, and DFT finished it. No distortion of lower symmetry was looked for, except any that an order of spins or orbitals brings, so the crystal may be unstable against one.", "The hull is built from a list of measured and predicted phases of these elements, in the same method. Most of those were relaxed by a learned potential and then loosely by DFT, which in a few left the potential's cell as it was.", "The states at the Fermi level are averaged over about 0.1 eV.", "A label such as In1 counts that element's sites, in the structure's order.", "The formation energy is relative to fcc In and trigonal Se."], "caution": "Some of these results are doubtful; see the notes after them.", "values": {"formation_energy_eV_per_atom": -0.243, "energy_above_hull_meV_per_atom": 84, "cohesive_energy_eV_per_atom": 2.9, "band_gap_eV": 0.0, "states_at_fermi_level_per_eV_per_atom": 0.31, "unenhanced_sommerfeld_coefficient_mJ_per_K2_per_mol_of_atoms": 0.74, "density_g_per_cm3": 6.6, "volume_Å3_per_atom": 26.63, "magnetic_order": "none", "dimensions_of_bonding": 3, "is_polar": true, "nearest_neighbours_Å": {"In–Se": 2.84}, "neighbours": {"In1": "4 Se (2 at 2.87 and 2 at 3.31 Å) and 6 In (2 at 3.05 and 4 at 3.67 Å)", "In2": "1 Se at 2.84 Å and 7 In (1 at 3.05, 4 at 3.09 and 2 at 3.67 Å)", "Se": "6 In (2 at 2.84, 2 at 2.87 and 2 at 3.31 Å)"}, "lowest_mixture_of_other_formulas": [{"formula": "InSe", "space_group": "R3m", "share_of_atoms": 0.5, "formation_energy_eV_per_atom": -0.654, "structure_is_from": "the Materials Project"}, {"formula": "In", "share_of_atoms": 0.5}], "energy_above_that_mixture_meV_per_atom": 84}, "structure": {"cell": {"a": 4.119, "b": 11.275, "c": 4.587}, "sites": [["In", "2a", 0, 0, 0], ["In", "4d", 0, 0.2561, 0.2172], ["Se", "2b", 0, 0.5, 0.0657]], "relaxed_in": "r²SCAN+rVV10", "before_relaxation": {"source": "a calculated one from the Alexandria database", "space_group": "Imm2", "cell": {"a": 3.848, "b": 10.602, "c": 5.451}, "sites": [["In", "2a", 0, 0, 0], ["In", "4d", 0, 0.211, 0.4274], ["Se", "2b", 0, 0.5, 0.1048]]}}, "notes_on_the_results": {"notes": ["The crystal's relaxation moved far from the starting structure.", "Through its 4 Se, In1 shares edges with 4 In, and corners with 12 In (In–Se–In 80 to 172°). Through its 1 Se, In2 shares corners with 5 In (In–Se–In 80 to 152°).", "Another structure of this formula, one from the Materials Project in space group Pm-3m, lies 128 meV per atom above the crystal.", "No moments survive from a start with parallel spins."], "on_the_method": {"known_error": "On compounds with a large volume per atom in our tests, it missed measured formation enthalpies by 0.06 eV per atom and volumes by 1.7% on average. Its competing phases and elements may have used any of our builds. Put on one zero, their energies agreed within 0.13 meV per atom in nine of ten, but about one magnetic run in fifty ended in another state."}}, "run_times": {"relaxation_and_ground_state": ["The learned potential PET-MAD, first guess at the structure, which DFT may not use (4 atoms): 14 s on 4 vCPUs (Intel Xeon).", "r²SCAN+rVV10 single point, 3 runs (4 atoms): from 7 s (320 k-points, light settings) to 13 s (320 k-points, spin-polarised, light settings) on 4 vCPUs (AMD EPYC), summing to 29 s.", "r²SCAN+rVV10 relaxation (4 atoms, 360 k-points, 12 steps): 38 s on 4 vCPUs (AMD EPYC).", "r²SCAN+rVV10 relaxation, 2 runs (4 atoms): 13 s (432 k-points, 16 steps) and 26 s (1,944 k-points, 7 steps) on 16 vCPUs (AMD EPYC).", "r²SCAN+rVV10 single point with band energies (4 atoms, 400 k-points, bands at 306 k-points): 8 s on 16 vCPUs (AMD EPYC).", "Together these used 18 vCPU-minutes."]}}